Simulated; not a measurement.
{"formula": "Ca2B5O9Cl·H2O", "space_group": "P1", "property": "infrared spectrum", "method": {"name": "r²SCAN, from the harmonic vibrations at Γ and the Born charges", "program": "dft", "known_error": "In our tests of r²SCAN on 200 measured infrared and Raman lines of 41 crystals, half of the frequencies were within 1.6% and nine in ten within 7%, soft ones worst, but no intensity was compared with a measurement."}, "notes": ["By symmetry, the optical modes are 57A, seen in both Raman and infrared spectra.", "Only a few kinds of bond are examined in naming a mode's motion, so it may also stretch others.", "The lines are at their harmonic, transverse frequencies. Stability away from Γ wasn't calculated. Intensities are areas, averaged over directions and for a mole of the formula as it's written. A relative one has the largest as 100. Only the main shares of the kinetic energy are given.", "Harmonic stretches of bonds to H lie several per cent above the real ones.", "The remaining notes are on the crystal's structure and ground state.", "The gap in r²SCAN is typically 20 to 30% too narrow, by our tests."], "caution": "Some of these results are doubtful; see the notes after them.", "values": {"infrared_active_lines": 57, "strongest_line_cm-1": 941, "its_intensity_km_per_mol": 2038, "total_intensity_km_per_mol": 16679, "highest_polar_longitudinal_frequency_cm-1": 3652, "lines": [{"frequency_cm-1": 71, "symmetry": "A", "relative_intensity": 0, "raman_active": true, "kinetic_energy": "O 44%, Cl 29%"}, {"frequency_cm-1": 89, "symmetry": "A", "relative_intensity": 3, "raman_active": true, "kinetic_energy": "O 54%, Ca 20%"}, {"frequency_cm-1": 123, "symmetry": "A", "relative_intensity": 4, "raman_active": true, "kinetic_energy": "Cl 54%, O 28%"}, {"frequency_cm-1": 126, "symmetry": "A", "relative_intensity": 2, "raman_active": true, "kinetic_energy": "O 50%, Ca 24%, Cl 17%"}, {"frequency_cm-1": 144, "symmetry": "A", "relative_intensity": 5, "raman_active": true, "kinetic_energy": "Ca 67%, O 24%"}, {"frequency_cm-1": 149, "symmetry": "A", "relative_intensity": 4, "raman_active": true, "kinetic_energy": "O 51%, Ca 26%"}, {"frequency_cm-1": 162, "symmetry": "A", "relative_intensity": 5, "raman_active": true, "kinetic_energy": "Ca 55%, O 35%"}, {"frequency_cm-1": 172, "symmetry": "A", "relative_intensity": 2, "raman_active": true, "kinetic_energy": "O 60%, Ca 24%"}, {"frequency_cm-1": 176, "symmetry": "A", "relative_intensity": 3, "raman_active": true, "kinetic_energy": "O 54%, Ca 39%"}, {"frequency_cm-1": 180, "symmetry": "A", "relative_intensity": 6, "raman_active": true, "kinetic_energy": "O 42%, Ca 29%, Cl 25%"}, {"frequency_cm-1": 197, "symmetry": "A", "relative_intensity": 3, "raman_active": true, "kinetic_energy": "Cl 57%, O 25%"}, {"frequency_cm-1": 207, "symmetry": "A", "relative_intensity": 0, "raman_active": true, "kinetic_energy": "Ca 37%, Cl 34%, O 26%"}, {"frequency_cm-1": 230, "symmetry": "A", "relative_intensity": 17, "raman_active": true, "kinetic_energy": "Ca 59%, O 27%"}, {"frequency_cm-1": 242, "symmetry": "A", "relative_intensity": 9, "raman_active": true, "kinetic_energy": "O 48%, Ca 46%"}, {"frequency_cm-1": 254, "symmetry": "A", "relative_intensity": 2, "raman_active": true, "kinetic_energy": "O 73%"}, {"frequency_cm-1": 265, "symmetry": "A", "relative_intensity": 2, "raman_active": true, "kinetic_energy": "O 52%, Ca 40%"}, {"frequency_cm-1": 323, "symmetry": "A", "relative_intensity": 0, "raman_active": true, "kinetic_energy": "O 90%"}, {"frequency_cm-1": 339, "symmetry": "A", "relative_intensity": 0, "raman_active": true, "kinetic_energy": "O 88%"}, {"frequency_cm-1": 358, "symmetry": "A", "relative_intensity": 0, "raman_active": true, "kinetic_energy": "O 88%"}, {"frequency_cm-1": 372, "symmetry": "A", "relative_intensity": 1, "raman_active": true, "kinetic_energy": "O 85%"}, {"frequency_cm-1": 434, "symmetry": "A", "relative_intensity": 3, "raman_active": true, "kinetic_energy": "O 71%, B 18%"}, {"frequency_cm-1": 446, "symmetry": "A", "relative_intensity": 3, "raman_active": true, "kinetic_energy": "O 75%"}, {"frequency_cm-1": 458, "symmetry": "A", "relative_intensity": 4, "raman_active": true, "kinetic_energy": "O 71%, H 18%"}, {"frequency_cm-1": 467, "symmetry": "A", "relative_intensity": 9, "raman_active": true, "kinetic_energy": "O 64%, H 28%"}, {"frequency_cm-1": 487, "symmetry": "A", "relative_intensity": 0, "raman_active": true, "kinetic_energy": "O 84%, B 16%"}, {"frequency_cm-1": 530, "symmetry": "A", "relative_intensity": 0, "raman_active": true, "kinetic_energy": "O 84%, B 15%"}, {"frequency_cm-1": 574, "symmetry": "A", "relative_intensity": 0, "raman_active": true, "kinetic_energy": "O 74%, B 25%"}, {"frequency_cm-1": 596, "symmetry": "A", "relative_intensity": 20, "raman_active": true, "kinetic_energy": "H 45%, O 31%, B 24%"}, {"frequency_cm-1": 606, "symmetry": "A", "relative_intensity": 4, "raman_active": true, "kinetic_energy": "O 70%, B 25%"}, {"frequency_cm-1": 631, "symmetry": "A", "relative_intensity": 5, "raman_active": true, "kinetic_energy": "O 56%, B 34%"}, {"frequency_cm-1": 646, "symmetry": "A", "relative_intensity": 4, "raman_active": true, "kinetic_energy": "O 61%, B 27%"}, {"frequency_cm-1": 654, "symmetry": "A", "relative_intensity": 2, "raman_active": true, "kinetic_energy": "O 73%, B 25%"}, {"frequency_cm-1": 683, "symmetry": "A", "relative_intensity": 8, "raman_active": true, "kinetic_energy": "B 38%, H 32%, O 30%"}, {"frequency_cm-1": 695, "symmetry": "A", "relative_intensity": 0, "raman_active": true, "kinetic_energy": "B 57%, O 28%"}, {"frequency_cm-1": 706, "symmetry": "A", "relative_intensity": 3, "raman_active": true, "kinetic_energy": "H 62%, B 24%", "motion": "turns H₂O groups"}, {"frequency_cm-1": 722, "symmetry": "A", "relative_intensity": 9, "raman_active": true, "kinetic_energy": "O 84%"}, {"frequency_cm-1": 761, "symmetry": "A", "relative_intensity": 18, "raman_active": true, "kinetic_energy": "O 84%, B 15%"}, {"frequency_cm-1": 814, "symmetry": "A", "relative_intensity": 5, "raman_active": true, "kinetic_energy": "O 61%, B 38%"}, {"frequency_cm-1": 820, "symmetry": "A", "relative_intensity": 18, "raman_active": true, "kinetic_energy": "O 50%, B 50%", "motion": "stretches B–O"}, {"frequency_cm-1": 842, "symmetry": "A", "relative_intensity": 4, "raman_active": true, "kinetic_energy": "O 65%, B 34%"}, {"frequency_cm-1": 861, "symmetry": "A", "relative_intensity": 39, "raman_active": true, "kinetic_energy": "O 53%, B 46%", "motion": "stretches B–O"}, {"frequency_cm-1": 908, "symmetry": "A", "relative_intensity": 26, "raman_active": true, "kinetic_energy": "B 63%, O 37%", "motion": "stretches B–O"}, {"frequency_cm-1": 937, "symmetry": "A", "relative_intensity": 4, "raman_active": true, "kinetic_energy": "O 55%, B 45%", "motion": "stretches B–O"}, {"frequency_cm-1": 941, "symmetry": "A", "relative_intensity": 100, "raman_active": true, "kinetic_energy": "B 60%, O 40%", "motion": "stretches B–O"}, {"frequency_cm-1": 977, "symmetry": "A", "relative_intensity": 92, "raman_active": true, "kinetic_energy": "B 60%, O 40%", "motion": "stretches B–O"}, {"frequency_cm-1": 1026, "symmetry": "A", "relative_intensity": 80, "raman_active": true, "kinetic_energy": "B 52%, O 48%", "motion": "stretches B–O"}, {"frequency_cm-1": 1099, "symmetry": "A", "relative_intensity": 5, "raman_active": true, "kinetic_energy": "O 68%, B 31%", "motion": "stretches B–O"}, {"frequency_cm-1": 1109, "symmetry": "A", "relative_intensity": 3, "raman_active": true, "kinetic_energy": "B 51%, O 48%", "motion": "stretches B–O"}, {"frequency_cm-1": 1145, "symmetry": "A", "relative_intensity": 31, "raman_active": true, "kinetic_energy": "B 62%, O 38%", "motion": "stretches B–O"}, {"frequency_cm-1": 1181, "symmetry": "A", "relative_intensity": 0, "raman_active": true, "kinetic_energy": "B 75%, O 25%", "motion": "stretches B–O"}, {"frequency_cm-1": 1304, "symmetry": "A", "relative_intensity": 68, "raman_active": true, "kinetic_energy": "B 73%, O 27%", "motion": "stretches B–O"}, {"frequency_cm-1": 1357, "symmetry": "A", "relative_intensity": 33, "raman_active": true, "kinetic_energy": "B 74%, O 25%", "motion": "stretches B–O"}, {"frequency_cm-1": 1419, "symmetry": "A", "relative_intensity": 48, "raman_active": true, "kinetic_energy": "B 70%, O 30%", "motion": "stretches B–O"}, {"frequency_cm-1": 1438, "symmetry": "A", "relative_intensity": 16, "raman_active": true, "kinetic_energy": "B 70%, O 29%", "motion": "stretches B–O"}, {"frequency_cm-1": 1575, "symmetry": "A", "relative_intensity": 7, "raman_active": true, "kinetic_energy": "H 91%", "motion": "bends H₂O groups"}, {"frequency_cm-1": 3510, "symmetry": "A", "relative_intensity": 35, "raman_active": true, "kinetic_energy": "H 95%", "motion": "stretches O–H"}, {"frequency_cm-1": 3642, "symmetry": "A", "relative_intensity": 36, "raman_active": true, "kinetic_energy": "H 94%", "motion": "stretches O–H"}]}, "structure": {"cell": {"a": 6.272, "b": 6.464, "c": 6.563, "alpha": 74.04, "beta": 61.78, "gamma": 61.38}, "sites": [["Ca", "1a", 0, 0, 0], ["Ca", "1a", 0.1036, 0.5505, 0.5541], ["H", "1a", 0.6847, 0.5184, 1.0169], ["H", "1a", 0.9235, 0.4782, 0.0678], ["B", "1a", 0.0353, 0.0987, 0.5284], ["B", "1a", 0.3916, 0.997, 0.1326], ["B", "1a", 0.5037, 0.8779, 0.463], ["B", "1a", 0.6225, 0.4296, 0.5481], ["B", "1a", 0.6338, 0.0219, 0.6832], ["O", "1a", 0.1344, 0.0335, 0.2903], ["O", "1a", 0.2446, 0.0572, 0.5883], ["O", "1a", 0.4299, 0.9968, 0.9114], ["O", "1a", 0.469, 0.6551, 0.4997], ["O", "1a", 0.5208, 0.2694, 0.5897], ["O", "1a", 0.5857, 0.9441, 0.205], ["O", "1a", 0.7011, 0.8544, 0.5295], ["O", "1a", 0.8682, 0.3576, 0.5415], ["O", "1a", 0.8796, 0.969, 0.7006], ["O", "1a", 0.8769, 0.4339, 0.9694], ["Cl", "1a", 0.2901, 0.5296, 0.0806]], "relaxed_in": "r²SCAN", "starting_structure": "a measured one from the Crystallography Open Database"}, "ground_state": {"method": "r²SCAN", "program": "dft", "energy_above_hull_meV_per_atom": 0, "magnetic_order": "none"}, "notes_on_the_results": {"notes": ["The second strongest line, at 977 cm⁻¹, is 92% as strong as the strongest, so a small error could make them change places.", "The Born charges, as means over directions and each element's atoms, are 2.45 for Ca, 0.55 for H, 2.33 for B, −1.65 for O and −1.13 for Cl. A line's dipole needn't follow from the mean Born charges, since their principal values run from 0.31 to 1.03 for H, from 0.93 to 2.94 for B and from −2.80 to −0.84 for O."]}, "run_times": {"this_property": ["r²SCAN DFPT Γ-point phonons, permittivity and Born charges with their ground state (20 atoms, 4×4×4 k-mesh, further k-points of its own for the field's response): 59 s on 16 vCPUs (AMD EPYC)."]}}